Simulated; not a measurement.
{"formula": "Y2RhAu", "space_group": "P4/mmm", "property": "relaxed structure and formation energy", "method": {"name": "r²SCAN", "program": "our DFT code", "known_error": "On alloys and other crystals with few anions or none in our tests, it missed measured formation enthalpies by 0.05 eV per atom and volumes by 1.5% on average. Its competing phases and elements may have used any of our builds. Put on one zero, their energies agreed within 0.13 meV per atom in nine of ten, but about one magnetic run in fifty ended in another state."}, "notes": ["A learned potential took the relaxation's first steps, and DFT finished it. No distortion of lower symmetry was looked for, except any that an order of spins or orbitals brings, so the crystal may be unstable against one.", "The values with spin–orbit coupling rest on a further run, with no atom moved. All the others leave it out. In our tests on six compounds, our DFT code and VASP differed by 0.01 eV per atom on average in the coupling's effect on the formation energy.", "The hull is built from a list of measured and predicted phases of these elements, in the same method. Most of those were relaxed by a learned potential and then loosely by DFT, which in a few left the potential's cell as it was.", "In our tests the cohesive energies of 22 transition metals missed by 0.4 eV per atom on average, and a compound carries its elements' errors in proportion.", "The states at the Fermi level are averaged over about 0.1 eV.", "The formation energy is relative to hcp Y (ferromagnetic in r²SCAN, unlike the real metal; the moments lower that metal by about 40 meV per Y atom), fcc Rh and fcc Au."], "values": {"formation_energy_eV_per_atom": -0.86, "energy_above_hull_meV_per_atom": 55, "cohesive_energy_eV_per_atom": 5.14, "band_gap_eV": 0.0, "states_at_fermi_level_per_eV_per_atom": 0.56, "unenhanced_sommerfeld_coefficient_mJ_per_K2_per_mol_of_atoms": 1.32, "density_g_per_cm3": 9.22, "volume_Å3_per_atom": 21.51, "magnetic_order": "none", "formation_energy_with_spin_orbit_eV_per_atom": -0.874, "band_gap_with_spin_orbit_eV": 0.0, "states_at_fermi_level_with_spin_orbit_per_eV_per_atom": 0.55, "dimensions_of_bonding": 3, "is_polar": false, "nearest_neighbours_Å": {"Y–Au": 3.03, "Y–Rh": 3.03}, "neighbours": {"Y": "4 Rh at 3.03 Å, 4 Au at 3.03 Å and 6 Y (4 at 3.50 and 2 at 3.51 Å)", "Rh": "8 Y at 3.03 Å, 4 Au at 3.50 Å and 2 Rh at 3.51 Å", "Au": "8 Y at 3.03 Å, 4 Rh at 3.50 Å and 2 Au at 3.51 Å"}, "lowest_mixture_of_other_formulas": [{"formula": "YAu", "space_group": "Cmcm", "share_of_atoms": 0.5, "formation_energy_eV_per_atom": -0.957, "structure_is_from": "the Materials Project"}, {"formula": "YRh", "space_group": "Pm-3m", "share_of_atoms": 0.5, "formation_energy_eV_per_atom": -0.874, "structure_is_from": "the Materials Project"}], "energy_above_that_mixture_meV_per_atom": 55}, "structure": {"cell": {"a": 4.95, "c": 3.512}, "sites": [["Y", "2e", 0, 0.5, 0.5], ["Rh", "1a", 0, 0, 0], ["Au", "1c", 0.5, 0.5, 0]], "relaxed_in": "r²SCAN", "before_relaxation": {"source": "a calculated one from the Alexandria database", "space_group": "P4/mmm", "cell": {"a": 4.952, "c": 3.573}, "sites": [["Y", "2e", 0, 0.5, 0.5], ["Rh", "1a", 0, 0, 0], ["Au", "1c", 0.5, 0.5, 0]]}}, "notes_on_the_results": {"notes": ["Another structure of this formula, one built by analogy in space group Fm-3m, lies 2 meV per atom below the crystal, which counts as a tie, and has nearly the same volume.", "No lower state came from starting with parallel or opposed spins."]}, "run_times": {"relaxation_and_ground_state": ["The learned potential PET-MAD, first guess at the structure, which DFT may not use (4 atoms): 12 s on 4 vCPUs (Intel Xeon).", "Our DFT code, r²SCAN single point, 11 runs: from 3 s (4 atoms, 384 k-points, light settings) to 10 s (8 atoms, 192 k-points, spin-polarised, light settings) on 4 vCPUs (AMD EPYC), summing to 60 s.", "Our DFT code, r²SCAN relaxation (4 atoms, 432 k-points, 4 steps): 5 s on 4 vCPUs (AMD EPYC).", "Our DFT code, r²SCAN relaxation (4 atoms, 2,400 k-points, 4 steps): 9 s on 16 vCPUs (Intel Xeon).", "Our DFT code, r²SCAN single point with band energies (4 atoms, 504 k-points, bands at 249 k-points): 15 s on 4 vCPUs (Intel Xeon).", "Our DFT code, r²SCAN single point with density of states (4 atoms, 1,728 k-points): 25 s on 4 vCPUs (Intel Xeon).", "Our DFT code, r²SCAN+SOC single point with density of states (4 atoms, 1,728 k-points): 18 s on 16 vCPUs (Intel Xeon).", "Together these used 15 vCPU-minutes."]}}